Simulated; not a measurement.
{"formula": "Ag2Zn3Al2", "space_group": "C2/m", "property": "relaxed structure and formation energy", "method": {"name": "r²SCAN", "program": "our DFT code", "known_error": "On alloys and other crystals with few anions or none in our tests, it missed measured formation enthalpies by 0.05 eV per atom and volumes by 1.5% on average. Its competing phases and elements may have used any of our builds. Put on one zero, their energies agreed within 0.13 meV per atom in nine of ten, but about one magnetic run in fifty ended in another state."}, "notes": ["A learned potential took the relaxation's first steps, and DFT finished it. No distortion of lower symmetry was looked for, except any that an order of spins or orbitals brings, so the crystal may be unstable against one.", "The hull is built from a list of measured and predicted phases of these elements, in the same method. Most of those were relaxed by a learned potential and then loosely by DFT, which in a few left the potential's cell as it was.", "In our tests the cohesive energies of 22 transition metals missed by 0.4 eV per atom on average, and a compound carries its elements' errors in proportion.", "The states at the Fermi level are averaged over about 0.1 eV.", "A label such as Zn1 counts that element's sites, in the structure's order.", "The formation energy is relative to fcc Ag, hcp Zn and fcc Al.", "Our list of phases has no other structure of this formula, so none was compared."], "structure": {"cell": {"a": 13.196, "b": 2.981, "c": 6.437, "beta": 118.32}, "sites": [["Ag", "4i", 0.145, 0, 0.4745], ["Zn", "2a", 0, 0, 0], ["Zn", "4i", 0.2142, 0, 0.1284], ["Al", "4i", 0.4363, 0, 0.2559]], "relaxed_in": "r²SCAN", "before_relaxation": {"source": "a calculated one from the Alexandria database", "space_group": "C2/m", "cell": {"a": 13.418, "b": 2.923, "c": 6.751, "beta": 118.82}, "sites": [["Ag", "4i", 0.1437, 0, 0.4703], ["Zn", "2a", 0, 0, 0], ["Zn", "4i", 0.2144, 0, 0.1296], ["Al", "4i", 0.4368, 0, 0.2592]]}}, "values": {"formation_energy_eV_per_atom": 0.031, "energy_above_hull_meV_per_atom": 68, "cohesive_energy_eV_per_atom": 2.45, "band_gap_eV": 0.0, "states_at_fermi_level_per_eV_per_atom": 0.3, "unenhanced_sommerfeld_coefficient_mJ_per_K2_per_mol_of_atoms": 0.71, "density_g_per_cm3": 6.94, "volume_Å3_per_atom": 15.92, "magnetic_order": "none", "dimensions_of_bonding": 3, "is_polar": false, "nearest_neighbours_Å": {"Zn–Zn": 2.54, "Zn–Al": 2.64, "Ag–Zn": 2.73}, "neighbours": {"Ag": "4 Zn (1 at 2.73 and 3 at 2.78 Å), 4 Al (2 at 2.85 and 2 at 2.86 Å) and 4 Ag (2 at 2.98 and 2 at 3.02 Å)", "Zn1": "4 Zn (2 at 2.54 and 2 at 2.98 Å), 4 Al at 2.64 Å and 2 Ag at 2.73 Å", "Zn2": "5 Zn (1 at 2.54, 2 at 2.71 and 2 at 2.98 Å), 3 Al (1 at 2.64 and 2 at 2.76 Å) and 3 Ag at 2.78 Å", "Al": "5 Zn (3 at 2.64 and 2 at 2.76 Å), 3 Al (1 at 2.77 and 2 at 2.98 Å) and 4 Ag (2 at 2.85 and 2 at 2.86 Å) [anticuboctahedron]"}, "lowest_mixture_of_other_formulas": [{"formula": "AgZn2", "space_group": "Fd-3m", "share_of_atoms": 0.643, "formation_energy_eV_per_atom": -0.048, "structure_is_by_analogy": true}, {"formula": "Al", "share_of_atoms": 0.214}, {"formula": "AgAl", "space_group": "Pmmn", "share_of_atoms": 0.143, "formation_energy_eV_per_atom": -0.043, "structure_is_from": "Alexandria"}], "energy_above_that_mixture_meV_per_atom": 68}, "repeats": [{"of": "relaxation and ground state", "report": ["VASP relaxed Ag₂Zn₃Al₂ again in r²SCAN, from our DFT code's structure but with its own starting spins, with VASP's own PAW files and energies of the elements. Our DFT code's values are in brackets.", "It has space group C2/m, with a = 13.158 Å (13.196 Å), b = 2.972 Å (2.981 Å), c = 6.441 Å (6.437 Å), β = 117.84° (118.32°), and no atom shifted by more than 0.006 Å within the cell.", "Formation energy: 0.030 eV per atom (0.031).", "Volume: 15.91 Å³ per atom (15.92).", "Gap: 0.00 eV (0.00)."], "run_times": {"this_calculation": ["The learned potential PET-OMat, finite-difference Hessian to precondition DFT's relaxation, 2 runs (7 atoms): 11 to 15 s each on 4 vCPUs (AMD EPYC)."]}}], "notes_on_the_results": {"notes": ["No lower state came from starting with parallel spins."]}, "run_times": {"relaxation_and_ground_state": ["The learned potential PET-MAD, first guess at the structure, which DFT may not use (7 atoms): 20 s on 4 vCPUs (AMD EPYC).", "Our DFT code, r²SCAN single point, 4 runs (7 atoms): from 9 s (288 k-points, light settings) to 28 s (288 k-points, spin-polarised, light settings) on 4 vCPUs (Intel Xeon), summing to 72 s.", "Our DFT code, r²SCAN single point (7 atoms, 864 k-points): 13 s on 16 vCPUs (Intel Xeon).", "Our DFT code, r²SCAN relaxation, 2 runs (7 atoms): 5 s (400 k-points, 5 steps) and 29 s (864 k-points, 6 steps) on 16 vCPUs.", "Our DFT code, r²SCAN single point with band energies (7 atoms, 450 k-points, bands at 482 k-points): 9 s on 16 vCPUs (Intel Xeon).", "Together these used 21 vCPU-minutes."]}}